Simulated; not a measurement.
{"series": "recombinative desorption, as the reaction changes (crystal: diamond; face: (110); cover of the other sites: H; site: two bonded surface atoms)", "what_changes": "the reaction", "about": "These values are gathered from the members' own records, and the series may have further members that aren't given here. A pair of members is compared in the methods that have both. The methods disagree on it if two put it in opposite orders, each by more than any stated margin, and it's otherwise too close to tell if one is within that margin. Signs are counted likewise. A percentage is null where the mean size is within the margin. Agreement between methods doesn't show that they're right.", "quantities": [{"quantity": "the barrier from the lowest earlier minimum on the surface to the saddle, in eV", "methods_and_checks": [{"for": ["Br* + H* → HBr(g), at two bonded surface atoms (C–Br and C–H)", "CH₃* + H* → CH₄(g), at two bonded surface atoms (C–CH₃ and C–H)"], "about": "Plane-wave PAW DFT on slabs in the DFT code, with no zero-point terms. A learned potential proposed the structures, r²SCAN+rVV10 converged them, and any other method is a single point on those. This sort of step missed our check against measurements. Against 6 measured barriers to the desorption of H₂ from Si, Ge and diamond, and of HCl and HBr from Ge, with zero-point terms added and the lowest of our mechanisms for each, r²SCAN+rVV10 was off by 0.33 eV on average (15% of their mean size), and too high in 4. On the same structures the error was 0.34 eV (15%) in HSE06-D3(BJ), 0.43 eV (19%) in rev-vdW-DF2, 0.49 eV (21%) in RPBE. Of 8 differences over 0.3 eV between those cases, r²SCAN+rVV10 had the right sign in 8, and was off by 0.63 eV (39%) on average. Most of the references rest on desorption peaks with an assumed prefactor, and are uncertain by about 15%. The largest misses, on diamond, are each for one mechanism. RPBE has no dispersion term, so can put a state that dispersion binds, as it does a large adsorbed molecule, far too high. The methods' agreement is therefore also counted without it. A value “on a cluster” is a hybrid's on the slab, corrected to the named method on a cluster that is cut from it, and so isn't independent of that hybrid's."}, {"for": ["Cl* + H* → HCl(g), at two bonded surface atoms (C–Cl and C–H)", "H* + H* → H₂(g), at two bonded surface atoms (C–H and C–H)"], "about": "Plane-wave PAW DFT on slabs in the DFT code, with no zero-point terms. A learned potential proposed the structures, r²SCAN+rVV10 converged them, and any other method is a single point on those. This sort of step missed our check against measurements. Against 6 measured barriers to the desorption of H₂ from Si, Ge and diamond, and of HCl and HBr from Ge, with zero-point terms added and the lowest of our mechanisms for each, r²SCAN+rVV10 was off by 0.33 eV on average (15% of their mean size), and too high in 4. On the same structures the error was 0.34 eV (15%) in HSE06-D3(BJ), 0.43 eV (19%) in rev-vdW-DF2, 0.49 eV (21%) in RPBE. Of 8 differences over 0.3 eV between those cases, r²SCAN+rVV10 had the right sign in 8, and was off by 0.63 eV (39%) on average. Most of the references rest on desorption peaks with an assumed prefactor, and are uncertain by about 15%. The largest misses, on diamond, are each for one mechanism. RPBE has no dispersion term, so can put a state that dispersion binds, as it does a large adsorbed molecule, far too high. The methods' agreement is therefore also counted without it."}], "members": [{"member": "Br* + H* → HBr(g), at two bonded surface atoms (C–Br and C–H)", "note": "Only a part of the step has a saddle."}, {"member": "CH₃* + H* → CH₄(g), at two bonded surface atoms (C–CH₃ and C–H)", "note": "Only a part of the step has a saddle."}, {"member": "Cl* + H* → HCl(g), at two bonded surface atoms (C–Cl and C–H)", "note": "Its own record lists a doubt. Its saddle is very loose, or another motion's.", "r²SCAN+rVV10": 2.31, "HSE06-D3(BJ)": 2.44, "rev-vdW-DF2": 2.25, "RPBE": 1.76, "ωB97M-V": 2.58}, {"member": "H* + H* → H₂(g), at two bonded surface atoms (C–H and C–H)", "note": "Its own record lists a doubt. Its saddle is very loose, or another motion's. The program warned of one of its states in rev-vdW-DF2 and RPBE.", "r²SCAN+rVV10": 4.09, "HSE06-D3(BJ)": 4.24, "rev-vdW-DF2": 4.17, "RPBE": 4.07}], "agreement": {"margin": 0.03, "all methods but RPBE": {"on_each_member's_sign": {"agree": 2, "disagree": 0}, "on_each_pair's_order": {"agree": 1, "disagree": 0}}, "all methods": {"on_each_member's_sign": {"agree": 2, "disagree": 0}, "on_each_pair's_order": {"agree": 1, "disagree": 0}}, "HSE06-D3(BJ) against r²SCAN+rVV10": {"on_each_member's_sign": {"agree": 2, "disagree": 0}, "on_each_pair's_order": {"agree": 1, "disagree": 0}, "mean_difference": 0.14, "mean_absolute_difference_as_percent_of_the_mean_size": 4.4, "mean_absolute_difference_in_changes_between_members_as_percent_of_their_mean_size": 1.1}, "rev-vdW-DF2 against r²SCAN+rVV10": {"on_each_member's_sign": {"agree": 2, "disagree": 0}, "on_each_pair's_order": {"agree": 1, "disagree": 0}, "mean_difference": 0.01, "mean_absolute_difference_as_percent_of_the_mean_size": 2.2, "mean_absolute_difference_in_changes_between_members_as_percent_of_their_mean_size": 7.9}, "RPBE against r²SCAN+rVV10": {"on_each_member's_sign": {"agree": 2, "disagree": 0}, "on_each_pair's_order": {"agree": 1, "disagree": 0}, "mean_difference": -0.285, "mean_absolute_difference_as_percent_of_the_mean_size": 8.9, "mean_absolute_difference_in_changes_between_members_as_percent_of_their_mean_size": 29.8}}}, {"quantity": "the largest rise on the whole way from the reactants to the products, any desorption included, in eV", "methods_and_checks": [{"for": ["Br* + H* → HBr(g), at two bonded surface atoms (C–Br and C–H)", "CH₃* + H* → CH₄(g), at two bonded surface atoms (C–CH₃ and C–H)"], "about": "Plane-wave PAW DFT on slabs in the DFT code, with no zero-point terms. A learned potential proposed the structures, r²SCAN+rVV10 converged them, and any other method is a single point on those. This sort of step missed our check against measurements. Against 6 measured barriers to the desorption of H₂ from Si, Ge and diamond, and of HCl and HBr from Ge, with zero-point terms added and the lowest of our mechanisms for each, r²SCAN+rVV10 was off by 0.33 eV on average (15% of their mean size), and too high in 4. On the same structures the error was 0.34 eV (15%) in HSE06-D3(BJ), 0.43 eV (19%) in rev-vdW-DF2, 0.49 eV (21%) in RPBE. Of 8 differences over 0.3 eV between those cases, r²SCAN+rVV10 had the right sign in 8, and was off by 0.63 eV (39%) on average. Most of the references rest on desorption peaks with an assumed prefactor, and are uncertain by about 15%. The largest misses, on diamond, are each for one mechanism. RPBE has no dispersion term, so can put a state that dispersion binds, as it does a large adsorbed molecule, far too high. The methods' agreement is therefore also counted without it. A value “on a cluster” is a hybrid's on the slab, corrected to the named method on a cluster that is cut from it, and so isn't independent of that hybrid's."}, {"for": ["Cl* + H* → HCl(g), at two bonded surface atoms (C–Cl and C–H)", "H* + H* → H₂(g), at two bonded surface atoms (C–H and C–H)"], "about": "Plane-wave PAW DFT on slabs in the DFT code, with no zero-point terms. A learned potential proposed the structures, r²SCAN+rVV10 converged them, and any other method is a single point on those. This sort of step missed our check against measurements. Against 6 measured barriers to the desorption of H₂ from Si, Ge and diamond, and of HCl and HBr from Ge, with zero-point terms added and the lowest of our mechanisms for each, r²SCAN+rVV10 was off by 0.33 eV on average (15% of their mean size), and too high in 4. On the same structures the error was 0.34 eV (15%) in HSE06-D3(BJ), 0.43 eV (19%) in rev-vdW-DF2, 0.49 eV (21%) in RPBE. Of 8 differences over 0.3 eV between those cases, r²SCAN+rVV10 had the right sign in 8, and was off by 0.63 eV (39%) on average. Most of the references rest on desorption peaks with an assumed prefactor, and are uncertain by about 15%. The largest misses, on diamond, are each for one mechanism. RPBE has no dispersion term, so can put a state that dispersion binds, as it does a large adsorbed molecule, far too high. The methods' agreement is therefore also counted without it."}], "members": [{"member": "Br* + H* → HBr(g), at two bonded surface atoms (C–Br and C–H)", "note": "Its own record lists a doubt.", "r²SCAN+rVV10": 2.51, "HSE06-D3(BJ)": 2.65, "rev-vdW-DF2": 2.43, "RPBE": 1.75, "ωB97M-V": 2.71}, {"member": "CH₃* + H* → CH₄(g), at two bonded surface atoms (C–CH₃ and C–H)", "note": "Its own record lists a doubt. One of its bonds parts where no saddle was located, so its value may be too low.", "r²SCAN+rVV10": 2.89, "HSE06-D3(BJ)": 3.2, "rev-vdW-DF2": 2.97, "RPBE": 2.62, "ωB97M-V": 3.55}, {"member": "Cl* + H* → HCl(g), at two bonded surface atoms (C–Cl and C–H)", "note": "Its own record lists a doubt.", "r²SCAN+rVV10": 2.43, "HSE06-D3(BJ)": 2.58, "rev-vdW-DF2": 2.35, "RPBE": 1.76, "ωB97M-V": 2.71}, {"member": "H* + H* → H₂(g), at two bonded surface atoms (C–H and C–H)", "note": "Its own record lists a doubt. Its saddle is very loose, or another motion's. The program warned of one of its states in rev-vdW-DF2 and RPBE.", "r²SCAN+rVV10": 4.09, "HSE06-D3(BJ)": 4.24, "rev-vdW-DF2": 4.17, "RPBE": 4.07}], "agreement": {"margin": 0.03, "all methods but RPBE": {"on_each_member's_sign": {"agree": 4, "disagree": 0}, "on_each_pair's_order": {"agree": 5, "disagree": 0, "too_close_to_tell": 1}}, "all methods": {"on_each_member's_sign": {"agree": 4, "disagree": 0}, "on_each_pair's_order": {"agree": 5, "disagree": 0, "too_close_to_tell": 1}}, "HSE06-D3(BJ) against r²SCAN+rVV10": {"on_each_member's_sign": {"agree": 4, "disagree": 0}, "on_each_pair's_order": {"agree": 6, "disagree": 0}, "mean_difference": 0.188, "mean_absolute_difference_as_percent_of_the_mean_size": 6.3, "mean_absolute_difference_in_changes_between_members_as_percent_of_their_mean_size": 9.5}, "rev-vdW-DF2 against r²SCAN+rVV10": {"on_each_member's_sign": {"agree": 4, "disagree": 0}, "on_each_pair's_order": {"agree": 6, "disagree": 0}, "mean_difference": 0.0, "mean_absolute_difference_as_percent_of_the_mean_size": 2.7, "mean_absolute_difference_in_changes_between_members_as_percent_of_their_mean_size": 11.9}, "ωB97M-V against r²SCAN+rVV10": {"on_each_member's_sign": {"agree": 3, "disagree": 0}, "on_each_pair's_order": {"agree": 2, "disagree": 0, "too_close_to_tell": 1}, "mean_difference": 0.38, "mean_absolute_difference_as_percent_of_the_mean_size": 14.6, "mean_absolute_difference_in_changes_between_members_as_percent_of_their_mean_size": 100.0}, "RPBE against r²SCAN+rVV10": {"on_each_member's_sign": {"agree": 4, "disagree": 0}, "on_each_pair's_order": {"agree": 5, "disagree": 0, "too_close_to_tell": 1}, "mean_difference": -0.43, "mean_absolute_difference_as_percent_of_the_mean_size": 14.4, "mean_absolute_difference_in_changes_between_members_as_percent_of_their_mean_size": 48.9}}}, {"quantity": "the reaction energy, in eV", "methods_and_checks": [{"for": ["Br* + H* → HBr(g), at two bonded surface atoms (C–Br and C–H)", "CH₃* + H* → CH₄(g), at two bonded surface atoms (C–CH₃ and C–H)"], "about": "Plane-wave PAW DFT on slabs in the DFT code, with no zero-point terms. A learned potential proposed the structures, r²SCAN+rVV10 converged them, and any other method is a single point on those. This sort of step missed our check against measurements. Against 6 measured barriers to the desorption of H₂ from Si, Ge and diamond, and of HCl and HBr from Ge, with zero-point terms added and the lowest of our mechanisms for each, r²SCAN+rVV10 was off by 0.33 eV on average (15% of their mean size), and too high in 4. On the same structures the error was 0.34 eV (15%) in HSE06-D3(BJ), 0.43 eV (19%) in rev-vdW-DF2, 0.49 eV (21%) in RPBE. Of 8 differences over 0.3 eV between those cases, r²SCAN+rVV10 had the right sign in 8, and was off by 0.63 eV (39%) on average. Most of the references rest on desorption peaks with an assumed prefactor, and are uncertain by about 15%. The largest misses, on diamond, are each for one mechanism. RPBE has no dispersion term, so can put a state that dispersion binds, as it does a large adsorbed molecule, far too high. The methods' agreement is therefore also counted without it. A value “on a cluster” is a hybrid's on the slab, corrected to the named method on a cluster that is cut from it, and so isn't independent of that hybrid's."}, {"for": ["Cl* + H* → HCl(g), at two bonded surface atoms (C–Cl and C–H)", "H* + H* → H₂(g), at two bonded surface atoms (C–H and C–H)"], "about": "Plane-wave PAW DFT on slabs in the DFT code, with no zero-point terms. A learned potential proposed the structures, r²SCAN+rVV10 converged them, and any other method is a single point on those. This sort of step missed our check against measurements. Against 6 measured barriers to the desorption of H₂ from Si, Ge and diamond, and of HCl and HBr from Ge, with zero-point terms added and the lowest of our mechanisms for each, r²SCAN+rVV10 was off by 0.33 eV on average (15% of their mean size), and too high in 4. On the same structures the error was 0.34 eV (15%) in HSE06-D3(BJ), 0.43 eV (19%) in rev-vdW-DF2, 0.49 eV (21%) in RPBE. Of 8 differences over 0.3 eV between those cases, r²SCAN+rVV10 had the right sign in 8, and was off by 0.63 eV (39%) on average. Most of the references rest on desorption peaks with an assumed prefactor, and are uncertain by about 15%. The largest misses, on diamond, are each for one mechanism. RPBE has no dispersion term, so can put a state that dispersion binds, as it does a large adsorbed molecule, far too high. The methods' agreement is therefore also counted without it."}], "members": [{"member": "Br* + H* → HBr(g), at two bonded surface atoms (C–Br and C–H)", "note": "Its own record lists a doubt.", "r²SCAN+rVV10": 2.51, "HSE06-D3(BJ)": 2.65, "rev-vdW-DF2": 2.43, "RPBE": 1.75, "ωB97M-V": 2.71}, {"member": "CH₃* + H* → CH₄(g), at two bonded surface atoms (C–CH₃ and C–H)", "note": "Its own record lists a doubt.", "r²SCAN+rVV10": 1.93, "HSE06-D3(BJ)": 2.15, "rev-vdW-DF2": 1.86, "RPBE": 1.11, "ωB97M-V": 2.34}, {"member": "Cl* + H* → HCl(g), at two bonded surface atoms (C–Cl and C–H)", "note": "Its own record lists a doubt.", "r²SCAN+rVV10": 2.43, "HSE06-D3(BJ)": 2.58, "rev-vdW-DF2": 2.35, "RPBE": 1.68, "ωB97M-V": 2.71}, {"member": "H* + H* → H₂(g), at two bonded surface atoms (C–H and C–H)", "note": "Its own record lists a doubt.", "r²SCAN+rVV10": 3.43, "HSE06-D3(BJ)": 3.68, "rev-vdW-DF2": 3.26, "RPBE": 3.02}], "agreement": {"margin": 0.03, "all methods but RPBE": {"on_each_member's_sign": {"agree": 4, "disagree": 0}, "on_each_pair's_order": {"agree": 5, "disagree": 0, "too_close_to_tell": 1}}, "all methods": {"on_each_member's_sign": {"agree": 4, "disagree": 0}, "on_each_pair's_order": {"agree": 5, "disagree": 0, "too_close_to_tell": 1}}, "HSE06-D3(BJ) against r²SCAN+rVV10": {"on_each_member's_sign": {"agree": 4, "disagree": 0}, "on_each_pair's_order": {"agree": 6, "disagree": 0}, "mean_difference": 0.19, "mean_absolute_difference_as_percent_of_the_mean_size": 7.4, "mean_absolute_difference_in_changes_between_members_as_percent_of_their_mean_size": 8.7}, "rev-vdW-DF2 against r²SCAN+rVV10": {"on_each_member's_sign": {"agree": 4, "disagree": 0}, "on_each_pair's_order": {"agree": 6, "disagree": 0}, "mean_difference": -0.1, "mean_absolute_difference_as_percent_of_the_mean_size": 3.9, "mean_absolute_difference_in_changes_between_members_as_percent_of_their_mean_size": 6.6}, "ωB97M-V against r²SCAN+rVV10": {"on_each_member's_sign": {"agree": 3, "disagree": 0}, "on_each_pair's_order": {"agree": 2, "disagree": 0, "too_close_to_tell": 1}, "mean_difference": 0.297, "mean_absolute_difference_as_percent_of_the_mean_size": 13.0, "mean_absolute_difference_in_changes_between_members_as_percent_of_their_mean_size": 36.2}, "RPBE against r²SCAN+rVV10": {"on_each_member's_sign": {"agree": 4, "disagree": 0}, "on_each_pair's_order": {"agree": 6, "disagree": 0}, "mean_difference": -0.685, "mean_absolute_difference_as_percent_of_the_mean_size": 26.6, "mean_absolute_difference_in_changes_between_members_as_percent_of_their_mean_size": 27.1}}}]}